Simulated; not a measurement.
{"formula": "KNiRhS3", "space_group": "P2_1/m", "property": "relaxed structure and formation energy", "method": {"name": "r²SCAN", "program": "dft", "known_error": "On compounds other than oxides and halides in our tests, it missed measured formation enthalpies by 0.06 eV per atom and volumes by 1.6% on average. Its competing phases and elements may have used any of our builds. Put on one zero, their energies agreed within 0.13 meV per atom in nine of ten, but about one magnetic run in fifty ended in another state."}, "notes": ["A learned potential took the relaxation's first steps, and DFT finished it. No distortion of lower symmetry was looked for, except any that an order of spins or orbitals brings, so the crystal may be unstable against one.", "The hull is built from a list of measured and predicted phases of these elements, in the same method. Most of those were relaxed by a learned potential and then loosely by DFT, which in a few left the potential's cell as it was.", "In our tests the cohesive energies of 22 transition metals missed by 0.4 eV per atom on average, and a compound carries its elements' errors in proportion.", "A label such as S1 counts that element's sites, in the structure's order.", "Our list of phases has no other structure of this formula, so none was compared.", "r²SCAN's large moments can open a gap in a chalcogenide or pnictide of Fe, Co or Ni that is really a metal, as FeSe is, though a real gap may also be over twice as wide.", "r²SCAN can choose the wrong magnetic order, or give one to a crystal that really has none."], "values": {"formation_energy_eV_per_atom": -0.769, "energy_above_hull_meV_per_atom": 49, "cohesive_energy_eV_per_atom": 4.07, "band_gap_eV": 0.23, "gap_is_direct": false, "least_direct_gap_eV": 0.68, "density_g_per_cm3": 4.09, "volume_Å3_per_atom": 20.1, "magnetic_order": "antiferromagnetic", "kind_of_order_is_decided_in_this_method": true, "net_moment_μB_per_formula_unit": 0.0, "dimensions_of_bonding": 3, "is_polar": false, "nearest_neighbours_Å": {"Ni–S": 2.18, "Rh–S": 2.37, "K–S": 3.18}, "neighbours": {"K": "7 S (2 at 3.18, 2 at 3.22 and 3 at 3.26 Å)", "Ni": "4 S (1 at 2.18, 2 at 2.26 and 1 at 2.28 Å), 2 Ni at 2.71 Å and 2 Rh at 2.83 Å [NiS₄ tetrahedron, angles 107 to 113°]", "Rh": "6 S at 2.37 to 2.47 Å and 2 Ni at 2.83 Å [RhS₆ octahedron, angles 82 to 99°]", "S1": "1 Ni at 2.18 Å, 2 Rh at 2.46 Å and 3 K (2 at 3.22 and 1 at 3.26 Å)", "S2": "3 Rh (1 at 2.37 and 2 at 2.39 Å) and 2 K at 3.18 Å", "S3": "3 Ni (2 at 2.26 and 1 at 2.28 Å), 1 Rh at 2.47 Å and 2 K at 3.26 Å"}, "shortest_distances_of_other_pairs_Å": {"Rh–Rh": 3.57, "K–K": 3.63, "K–Ni": 3.71}, "lowest_mixture_of_other_formulas": [{"formula": "K2Ni3S4", "space_group": "Fddd", "share_of_atoms": 0.5, "formation_energy_eV_per_atom": -0.868, "structure_is_from": "the Materials Project"}, {"formula": "Rh2S3", "space_group": "Pbcn", "share_of_atoms": 0.278, "formation_energy_eV_per_atom": -0.626, "structure_is_from": "the Materials Project"}, {"formula": "KRhS2", "space_group": "R-3m", "share_of_atoms": 0.222, "formation_energy_eV_per_atom": -0.945, "structure_is_from": "Alexandria"}], "energy_above_that_mixture_meV_per_atom": 49}, "structure": {"cell": {"a": 8.044, "b": 3.63, "c": 9.027, "beta": 113.77}, "sites": [["K", "2e", 0.2335, 0.25, 0.2577], ["Ni", "2e", 0.0901, 0.25, 0.6159], ["Rh", "2e", 0.6777, 0.25, 0.1531], ["S", "2e", 0.1276, 0.25, 0.8686], ["S", "2e", 0.5237, 0.25, 0.8667], ["S", "2e", 0.7885, 0.25, 0.4511]], "relaxed_in": "r²SCAN", "before_relaxation": {"source": "a calculated one from the Alexandria database", "space_group": "P2_1/m", "cell": {"a": 8.122, "b": 3.65, "c": 9.014, "beta": 113.35}, "sites": [["K", "2e", 0.2308, 0.25, 0.2551], ["Ni", "2e", 0.089, 0.25, 0.6127], ["Rh", "2e", 0.6821, 0.25, 0.1534], ["S", "2e", 0.1286, 0.25, 0.8661], ["S", "2e", 0.5203, 0.25, 0.8649], ["S", "2e", 0.7975, 0.25, 0.4525]]}}, "notes_on_the_results": {"notes": ["Through its 4 S, Ni shares edges with 2 Ni and 2 Rh, and corners with 2 Ni (Ni–S–Ni 107°) and 1 Rh. Through its 6 S, Rh shares edges with 2 Ni and 4 Rh, and a corner with 1 Ni. That count leaves out K.", "The formation energy is relative to bcc K, ferromagnetic fcc Ni, fcc Rh and orthorhombic S₈.", "The band gap is indirect, from the zone-boundary point k = (0.5, 0, −0.5) to the zone-boundary point k = (0, 0.5, 0). The least direct gap lies at a point near k = (0.41, 0, −0.24). Here k is in the reciprocal axes of the conventional cell."]}, "run_times": {"relaxation_and_ground_state": ["The learned potential PET-OMat, first guess at the structure, which DFT may not use (12 atoms): 7 s on 4 vCPUs (Intel Xeon).", "r²SCAN single point, 4 runs (12 atoms): from 26 s to 31 s (both of those: 40 k-points, spin-polarised) on 4 vCPUs (Intel Xeon), summing to 1.9 min.", "r²SCAN single point, 24 runs (spin-polarised): from 16 s (12 atoms, 192 k-points, light settings) to 87 s (24 atoms, 96 k-points, light settings) on 16 vCPUs (Intel Xeon), summing to 16 min.", "r²SCAN relaxation, 5 runs (12 atoms, 168 k-points, spin-polarised): from 36 s (6 steps) to 67 s (12 steps) on 16 vCPUs (Intel Xeon), summing to 4.1 min.", "r²SCAN single point with band energies, 3 runs (12 atoms, 168 k-points, spin-polarised): from 44 s (bands at 30 k-points) to 91 s (bands at 163 k-points) on 16 vCPUs (Intel Xeon), summing to 3.1 min.", "Together these used 6.4 vCPU-hours."]}}